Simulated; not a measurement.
{"material": "amorphous Hf₀.₇Ti₀.₃O₂ on 4H-SiC", "family": "amorphous insulators on GaN and silicon carbide", "design": {"channel": "4H-SiC", "host": "Hf", "guest": "Ti", "share": 0.3, "nitrogen": 0}, "what": "one cell of amorphous Hf₀.₇Ti₀.₃O₂", "formula": "Hf23Ti10O66", "method": "Quenched from the melt with the learned potential PET-MAD, which also gave the vibrations, and relaxed with its cell in r²SCAN (our DFT code). The gap with vibrations is from one snapshot, so its difference from the gap at rest is noisy. A gap is at Γ. It passes over one filled level for every 20 anions, and up to as many empty ones that are spread over fewer than ten atoms. The optical permittivity is from r²SCAN in VASP.", "check_against_measurements": {"summary": "Barriers for holes were compared with 18 photoemission values from three groups, mostly of simple oxides on GaN. A change of insulator within one group's values was 0.63 eV off, against 1.03 eV for predicting no change, but among the metal oxides alone it was hardly better than predicting no change. Barriers for electrons failed the same check (1.6 eV off, no better than no change), and oxynitrides, the interface's own dipole and the other properties are unchecked.", "properties": {"barrier for holes": {"bar": "missed, with an error in a change of 0.63 eV, where 0.5 was allowed and predicting no change gives 1.03", "least_change_taken_as_resolved": "0.65 eV"}}, "failed": {"barrier for electrons": "an error in a change of 1.63 eV, against a bar of 0.50 and 1.60 for predicting no change"}}, "caveats": ["The hybrid's gaps of these glasses can miss those of real films by about 2 eV either way. Silica's is 9.9 eV against a measured 8.9 (Afanas'ev and Stesmans, 2000), and MgO's barriers on GaN are 2.3 eV for holes and 0.1 for electrons, against a measured 1.2 and 2.8 (Supardan and colleagues, 2019)."], "caution": "Some of these results are doubtful; see the notes after them.", "quench_ps": 13.8, "partly_crystallised": false, "density_g_cm3": 7.293, "optical_permittivity_zz": 4.235, "gap_ev": {"r2scan": 3.811, "hse06": 5.078, "dielectric_dependent_pbe0": 5.711, "dielectric_dependent_pbe0_with_vibrations": 5.562}, "cations": {"Hf": {"anions_around": 6.435, "median_bond_angstrom": 2.116}, "Ti": {"anions_around": 5.2, "median_bond_angstrom": 1.907}}, "largest_force_left_ev_angstrom": 0.025, "structure_from_learned_potential": {"lattice_angstrom": [[10.872, 0.0, 0.0], [0.0, 10.872, 0.0], [0.0, 0.0, 10.872]], "sites_fractional": [["Hf", 0.7609, 0.8814, 0.5671], ["Hf", 0.6596, 0.5846, 0.736], ["Hf", 0.9565, 0.4772, 0.2217], ["Ti", 0.3782, 0.5483, 0.823], ["Ti", 0.5206, 0.1914, 0.0902], ["O", 0.1293, 0.0636, 0.3811], ["O", 0.3854, 0.6141, 0.9835], ["Hf", 0.7008, 0.5903, 0.4121], ["O", 0.4385, 0.0757, 0.7389], ["O", 0.1551, 0.8335, 0.4116], ["O", 0.1004, 0.9606, 0.7264], ["O", 0.2203, 0.063, 0.1736], ["O", 0.9713, 0.0986, 0.224], ["Hf", 0.3144, 0.1383, 0.3156], ["O", 0.4969, 0.7684, 0.1556], ["O", 0.3978, 0.1356, 0.9871], ["O", 0.8909, 0.7653, 0.9787], ["O", 0.0585, 0.5821, 0.3464], ["Ti", 0.4337, 0.6453, 0.2855], ["O", 0.391, 0.8763, 0.9218], ["O", 0.3039, 0.5494, 0.2175], ["O", 0.7098, 0.7369, 0.2789], ["Hf", 0.7639, 0.2909, 0.9458], ["O", 0.0945, 0.5361, 0.0886], ["Hf", 0.1172, 0.9169, 0.24], ["O", 0.2955, 0.1045, 0.5277], ["Ti", 0.2223, 0.6463, 0.0683], ["Hf", 0.46, 0.0013, 0.5532], ["O", 0.9562, 0.9127, 0.5257], ["O", 0.758, 0.7623, 0.7197], ["O", 0.8969, 0.9563, 0.8352], ["O", 0.4947, 0.6857, 0.7787], ["O", 0.8357, 0.2318, 0.7883], ["O", 0.127, 0.2931, 0.0797], ["O", 0.5802, 0.6013, 0.5642], ["Ti", 0.8464, 0.3775, 0.6724], ["Hf", 0.5839, 0.8945, 0.2769], ["O", 0.7932, 0.0577, 0.6306], ["O", 0.9607, 0.8064, 0.2739], ["O", 0.6394, 0.8993, 0.9314], ["Hf", 0.7159, 0.1765, 0.5155], ["O", 0.28, 0.3045, 0.4076], ["O", 0.847, 0.6055, 0.1318], ["O", 0.5825, 0.0559, 0.1669], ["Hf", 0.5141, 0.2586, 0.7285], ["Hf", 0.1187, 0.5457, 0.7049], ["Ti", 0.8539, 0.5793, 0.9574], ["O", 0.0299, 0.9303, 0.0711], ["Hf", 0.5169, 0.7589, 0.9669], ["O", 0.0067, 0.3938, 0.7344], ["O", 0.8181, 0.4754, 0.3402], ["Hf", 0.072, 0.3902, 0.9377], ["O", 0.2226, 0.4687, 0.8579], ["O", 0.7948, 0.5237, 0.6098], ["O", 0.2167, 0.7779, 0.1664], ["O", 0.6715, 0.3153, 0.6425], ["O", 0.4905, 0.7726, 0.3968], ["Ti", 0.3483, 0.0262, 0.8804], ["Hf", 0.7833, 0.1078, 0.1753], ["O", 0.8136, 0.7274, 0.4784], ["O", 0.5895, 0.2437, 0.9007], ["O", 0.6905, 0.6626, 0.9215], ["O", 0.5535, 0.5415, 0.3059], ["O", 0.8728, 0.1519, 0.02], ["O", 0.4334, 0.0046, 0.3581], ["Hf", 0.9866, 0.1922, 0.3917], ["Ti", 0.2279, 0.2681, 0.5717], ["Hf", 0.217, 0.4835, 0.3742], ["O", 0.2995, 0.6104, 0.684], ["O", 0.3214, 0.8742, 0.592], ["O", 0.5344, 0.1717, 0.5471], ["O", 0.5092, 0.4517, 0.7813], ["O", 0.054, 0.6877, 0.621], ["O", 0.0572, 0.2044, 0.8712], ["O", 0.1844, 0.015, 0.9301], ["O", 0.7649, 0.4588, 0.8422], ["O", 0.684, 0.2615, 0.1171], ["O", 0.8976, 0.4092, 0.0304], ["Hf", 0.4288, 0.7151, 0.5787], ["Hf", 0.9643, 0.1072, 0.736], ["Hf", 0.1562, 0.9658, 0.5489], ["Ti", 0.8375, 0.7758, 0.1711], ["O", 0.6728, 0.9814, 0.4287], ["O", 0.3352, 0.3004, 0.687], ["O", 0.7979, 0.1823, 0.3476], ["O", 0.167, 0.7227, 0.9224], ["O", 0.8807, 0.2769, 0.5375], ["O", 0.0496, 0.3415, 0.3181], ["Hf", 0.0664, 0.8696, 0.8996], ["Hf", 0.0002, 0.7371, 0.4559], ["O", 0.5675, 0.8613, 0.608], ["Hf", 0.0737, 0.1238, 0.0485], ["O", 0.161, 0.4354, 0.5552], ["Ti", 0.7749, 0.8376, 0.8717], ["O", 0.3379, 0.6058, 0.4415], ["O", 0.4226, 0.2436, 0.2095], ["O", 0.077, 0.1627, 0.5859], ["O", 0.7572, 0.9246, 0.1642], ["O", 0.988, 0.571, 0.8653]]}, "structure_after_r2scan": {"lattice_angstrom": [[10.899, -0.13, 0.263], [-0.13, 10.908, -0.092], [0.263, -0.092, 10.809]], "sites_fractional": [["Hf", 0.7544, 0.8843, 0.5633], ["Hf", 0.6632, 0.5791, 0.7339], ["Hf", 0.9514, 0.4837, 0.2252], ["Ti", 0.379, 0.547, 0.8206], ["Ti", 0.5225, 0.1871, 0.0888], ["O", 0.1253, 0.0584, 0.3837], ["O", 0.3838, 0.6123, 0.9827], ["Hf", 0.6802, 0.6094, 0.3853], ["O", 0.4339, 0.076, 0.7381], ["O", 0.1513, 0.8289, 0.4115], ["O", 0.1039, 0.9564, 0.7274], ["O", 0.2184, 0.0594, 0.1732], ["O", 0.9714, 0.1063, 0.2251], ["Hf", 0.3126, 0.1309, 0.3157], ["O", 0.4902, 0.7747, 0.1538], ["O", 0.4009, 0.1204, 0.9914], ["O", 0.8909, 0.7655, 0.9658], ["O", 0.0547, 0.5832, 0.3514], ["Ti", 0.4242, 0.6452, 0.2779], ["O", 0.3911, 0.8686, 0.9113], ["O", 0.2957, 0.5481, 0.2164], ["O", 0.7123, 0.7453, 0.2555], ["Hf", 0.7616, 0.2925, 0.9498], ["O", 0.0961, 0.5298, 0.0867], ["Hf", 0.119, 0.9095, 0.2416], ["O", 0.2989, 0.1039, 0.5236], ["Ti", 0.2195, 0.6428, 0.0607], ["Hf", 0.4637, 0.0024, 0.5451], ["O", 0.9539, 0.9069, 0.5367], ["O", 0.7516, 0.7687, 0.7151], ["O", 0.8974, 0.9582, 0.8415], ["O", 0.4988, 0.6817, 0.7769], ["O", 0.8395, 0.2308, 0.7923], ["O", 0.1295, 0.2888, 0.0757], ["O", 0.5874, 0.5967, 0.5598], ["Ti", 0.8554, 0.3781, 0.6811], ["Hf", 0.5892, 0.8943, 0.2686], ["O", 0.7919, 0.0586, 0.631], ["O", 0.9585, 0.8097, 0.284], ["O", 0.6389, 0.9006, 0.9367], ["Hf", 0.7213, 0.1813, 0.5234], ["O", 0.2648, 0.2984, 0.4028], ["O", 0.8676, 0.6206, 0.1316], ["O", 0.5872, 0.0556, 0.1628], ["Hf", 0.5121, 0.2584, 0.7326], ["Hf", 0.121, 0.5504, 0.7098], ["Ti", 0.8518, 0.5803, 0.9601], ["O", 0.0176, 0.916, 0.0798], ["Hf", 0.5154, 0.7595, 0.964], ["O", 0.0137, 0.3908, 0.7427], ["O", 0.8031, 0.4882, 0.3356], ["Hf", 0.071, 0.385, 0.939], ["O", 0.2218, 0.4702, 0.8595], ["O", 0.8174, 0.5288, 0.6336], ["O", 0.2166, 0.7739, 0.1624], ["O", 0.6781, 0.3184, 0.6527], ["O", 0.5102, 0.7603, 0.3948], ["Ti", 0.3465, 0.0181, 0.8804], ["Hf", 0.7814, 0.1195, 0.1816], ["O", 0.8025, 0.7296, 0.4709], ["O", 0.5879, 0.2425, 0.9044], ["O", 0.6895, 0.6644, 0.9192], ["O", 0.5436, 0.5429, 0.2788], ["O", 0.8737, 0.1578, 0.0248], ["O", 0.4313, 0.9963, 0.3527], ["Hf", 0.9927, 0.1965, 0.391], ["Ti", 0.2275, 0.268, 0.5747], ["Hf", 0.2084, 0.4814, 0.3751], ["O", 0.3029, 0.6116, 0.6857], ["O", 0.3242, 0.8702, 0.5815], ["O", 0.5381, 0.1762, 0.5515], ["O", 0.5102, 0.4494, 0.7827], ["O", 0.0554, 0.6859, 0.6234], ["O", 0.0602, 0.1963, 0.8708], ["O", 0.1807, 0.005, 0.9364], ["O", 0.7602, 0.4568, 0.8542], ["O", 0.6803, 0.266, 0.1228], ["O", 0.8953, 0.4114, 0.0356], ["Hf", 0.4342, 0.7146, 0.578], ["Hf", 0.9646, 0.1042, 0.7401], ["Hf", 0.1597, 0.9618, 0.5483], ["Ti", 0.8592, 0.796, 0.1577], ["O", 0.6639, 0.9864, 0.4312], ["O", 0.3369, 0.3001, 0.686], ["O", 0.8029, 0.1928, 0.3533], ["O", 0.1658, 0.7211, 0.9177], ["O", 0.8899, 0.2792, 0.5419], ["O", 0.0463, 0.3499, 0.3156], ["Hf", 0.0636, 0.864, 0.8965], ["Hf", 0.9915, 0.7339, 0.4639], ["O", 0.5623, 0.8628, 0.6098], ["Hf", 0.0718, 0.1214, 0.0516], ["O", 0.165, 0.4364, 0.5598], ["Ti", 0.7727, 0.838, 0.8682], ["O", 0.3362, 0.6062, 0.4384], ["O", 0.4234, 0.2387, 0.2118], ["O", 0.0808, 0.1617, 0.5904], ["O", 0.767, 0.9367, 0.1703], ["O", 0.9877, 0.571, 0.8676]]}, "notes_on_the_results": {"known_limit": "Against 12 measured cases on GaN and SiC, ten of this method's conduction edges were within about 0.8 eV, as often high as low. MgO's was about 3 eV too low, and that of an oxide of Al and Ti 1.5 eV too high. So a change in the barrier for electrons between insulators was no better than predicting none. "}, "run_times": ["r²SCAN and HSE06 on the channel's crystal in our DFT code (8 atoms): 8 s on 16 vCPUs (Intel Xeon).", "melt, quench and vibrations of the glass with PET-MAD, 6 runs (99 atoms): 1,071 to 1,687 s each on 4 vCPUs (AMD EPYC, Intel Xeon).", "r²SCAN relaxation of the glass in our DFT code, 6 runs (99 atoms): 210 to 593 s each on 16 vCPUs (AMD EPYC).", "levels of the glass in our DFT code, once with HSE06 and twice with dielectric-dependent PBE0, 6 runs (99 atoms): 359 to 707 s each on 16 vCPUs (AMD EPYC, Intel Xeon).", "melt and quench of the insulator on the channel with PET-MAD, 10 runs (270 atoms): 765 to 1,961 s each on 16 vCPUs (AMD EPYC, Intel Xeon).", "r²SCAN relaxation of the stack in our DFT code, 10 runs (366 atoms): 201 to 482 s each on 16 vCPUs (AMD EPYC)."]}